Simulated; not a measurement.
{"formula": "Lu5Sn3", "space_group": "P6_3/mcm", "property": "relaxed structure and ground state", "method": {"name": "PBEsol", "program": "VASP 6.6.1", "in_general": "The crystal is relaxed with density functional theory in VASP, a plane-wave PAW code, using PBEsol, a GGA functional, with spin. DFT starts from a learned potential's guess (PET-MAD or PET-OMat) where that lies near the starting structure, and from the starting structure too where the guess goes far. A few collinear magnetic orders are tried wherever a moment survives, and the relaxation keeps the starting symmetry unless such an order lowers it. All this is at 0 K, for perfectly ordered crystals, without zero-point energy, spin–orbit coupling, a Hubbard U or long-range dispersion forces. VASP gives the energies, forces and stresses, and our own optimiser moves the atoms and the cell, with the stress corrected for the finite cutoff."}, "structure": {"cell": {"a": 8.653, "c": 6.283}, "sites": [["Lu", "4d", "1/3", "2/3", 0], ["Lu", "6g", 0.2367, 0, 0.25], ["Sn", "6g", 0.6043, 0, 0.25]], "relaxed_in": "PBEsol", "starting_structure": "a calculated one from the Materials Project", "before_relaxation": {"space_group": "P6_3/mcm", "cell": {"a": 8.708, "c": 6.368}, "sites": [["Lu", "4d", "1/3", "2/3", 0], ["Lu", "6g", 0.2373, 0, 0.25], ["Sn", "6g", 0.6054, 0, 0.25]]}}, "values": {"volume_Å3_per_atom": 25.47, "density_g_per_cm3": 10.03, "formation_energy_eV_per_atom": -0.7, "band_gap_eV": 0.0, "magnetic_order": "none"}, "notes_on_the_results": {"notes": ["Relaxed Lu₅Sn₃: space group P6_3/mcm, 16 atoms in the primitive cell, 25.47 Å³ per atom, 10.03 g/cm³", "Neighbours: Lu1 has 6 Sn at 3.09 Å and 8 Lu (2 at 3.14 and 6 at 3.73 Å). Lu2 has 5 Sn (2 at 2.98, 1 at 3.18 and 2 at 3.43 Å) and 10 Lu (2 at 3.55, 4 at 3.73 and 4 at 3.75 Å). Sn has 9 Lu at 2.98 to 3.43 Å and 2 Sn at 3.62 Å.", "Formation energy: −0.700 eV per atom, from hcp Lu (space group P6_3/mmc) and white Sn (space group I4_1/amd; PBEsol puts this form 30 meV per atom lower than grey Sn).", "Magnetism: no moments. No lower state came from starting with parallel spins.", "Band gap (PBEsol): none, so it is a metal. The density of states at the Fermi level, averaged over about 0.1 eV, is 0.56 per eV per atom."]}, "run_times": {"this_calculation": ["VASP, PBEsol single point, 4 runs (16 atoms): from 1.7 min (80 k-points, light settings) to 4.5 min (175 k-points) on 32 vCPUs, summing to 13 min.", "The learned potential PET-OMat, finite-difference Hessian to precondition DFT's relaxation (16 atoms): 8 s on 4 vCPUs (AMD EPYC).", "VASP, PBEsol relaxation (16 atoms, 80 k-points, 5 steps): 5.9 min on 32 vCPUs (AMD EPYC).", "VASP, PBEsol single point with band energies (16 atoms, 175 k-points, bands at 47 k-points): 12 min on 32 vCPUs (AMD EPYC).", "Together these used 16 vCPU-hours."]}}